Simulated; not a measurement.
{"molecule": "TaCl4(NMe2)", "what": "How tetrachloro(dimethylamido)tantalum ionises, takes up an electron and breaks into ions, in the gas", "formula": "C2H6Cl4NTa", "ligands": {"NMe2": "dimethylamido"}, "about": "Each species is calculated as one molecule in vacuum, in its lowest form found. Molecules are chosen to fill series, and some have never been made.", "series": ["The ions of TaCl4X, in the gas", "The ions of TaClₙ(NMe2), in the gas", "The ions of TaCl₅₋ₙ(NMe2)ₙ, in the gas", "Ions by the loss of Cl from TaCl4X, in the gas", "Ions by the loss of Cl from TaClₙ(NMe2), in the gas", "Ions by the loss of X from TaCl4X, in the gas", "Ions by the loss of NMe2 from TaClₙ(NMe2), in the gas"], "method": {"program": "PySCF 2.15.1, with density fitting. Our own code converges most of its orbitals, by direct minimisation, moves the atoms, and does some of its sums in a faster order.", "structures": "Relaxed in ωB97X-D3(BJ) and def2-TZVP (def2-SVP on C and H past 12 atoms), with core potentials beyond Kr, and with diffuse s and p functions for an anion. Differences of its forces gave the harmonic vibrations. Hirshfeld's charges and spins rest on spherical, spin-restricted Hartree–Fock atoms in their ground configurations, with fractional fillings.", "search": "A neutral's shapes, conformers and spins were searched with the learned potential OrbMol-v2, and then with DFT. Each ion was relaxed in its likely spins, first in def2-SVP, from the neutral's structure, from forms that the potential proposed and, with up to 8 atoms, from stretched and bent ones. NMe2⁺ also started with a hydrogen moved on to the radical's N, O or S. An ion is given in the lowest form that any start reached, even if its bonds changed. Other isomers weren't searched for, and may lie lower.", "energies": "Differences of single points on those structures, with all electrons and scalar relativity (X2C), in x2c-TZVPPall with diffuse s, p and d functions (on H, x2c-TZVPall with a diffuse s). Each electronic state is the lowest found in ωB97X-D3(BJ), and the other methods start from it. Open shells are unrestricted, and so is a singlet where that was found to lower it. The main method is ωB97M-V, whose VV10 term is added after convergence, and B2GP-PLYP is a double hybrid. Each species has the spin that is lowest in ωB97M-V, unless all three other functionals put another lower. PBE0, and r²SCAN more so, tend to spread a hole or an extra electron too widely, which makes such ions too stable. An anion counts only if it holds its electron, in ωB97M-V and at its own structure, since the energy of one that doesn't depends on the basis.", "shared_terms": "Every method's value includes the same spin–orbit shift, from two-component X2C with Boettger's screening, in a split-valence basis, with 30% exact and 70% non-collinear Slater exchange, whose spin part is scaled where a transition metal's spin would otherwise change. In tests that scaling itself lowered a state by up to 0.14 eV (2% of an ionisation energy), and which states had it isn't recorded. The shift can also miss much of a degenerate level's lowering, which matters most in small radicals of heavy metals. Adiabatic values and thresholds are for 0 K, with the same unscaled zero-point energies. Vertical ones have none. An affinity is positive where the anion lies below the neutral.", "neutrals_whose_search_was_refined_in_PBE0-D3(BJ)_in_dft": ["TaCl4(NMe2)", "TaCl3(NMe2)", "TaCl4", "NMe2"]}, "checks_against_measurements": ["On 24 measured vertical ionisation energies of transition metals' compounds (d⁰ and d¹⁰ halides and oxides, metallocenes and two carbonyls), ωB97M-V is off by a mean of 0.22 eV (2.3%), which passes the limit of 5% that was set beforehand, as do its trends. It had no case like this one, so this counts as unchecked.", "On 23 measured adiabatic ionisation energies of transition metals' compounds (small oxides, carbonyls, Cp compounds and three monofluorides), ωB97M-V is off by a mean of 0.22 eV (2.9%), which passes the limit of 5% that was set beforehand, as do its trends. It had no case like this one, so this counts as unchecked.", "On 36 measured adiabatic electron affinities of transition metals' compounds (mostly oxides and carbonyls, with only two halides), ωB97M-V is off by a mean of 0.20 eV (9.8%), which passes the limit of 12% that was set beforehand, as do its trends. It had no case like this one, so this counts as unchecked.", "On 14 measured vertical detachment energies (two thirds of them of metal halides' closed-shell anions), ωB97M-V is off by a mean of 0.13 eV (2.7%), but that is too few to judge. It gave no value for 1 more. Its mean signed error is -2.0%, and its largest is 0.22 eV. Its differences between related molecules are 17% off, and 5 of the 5 that are clearly not zero have the right sign. The other methods' mean errors are PBE0-D3(BJ) 11.1% on 14, r²SCAN-D4 15.0% on 14, B2GP-PLYP-D3(BJ) 5.4% on 14, CCSD(T) 1.2% on 14.", "On 16 measured thresholds of dissociative ionisation (of halomethanes, three hydrides and three carbonyls), ωB97M-V is off by a mean of 0.25 eV (2.1%), which passes the limit of 3% that was set beforehand, as do its trends. It had no case like this one, so this counts as unchecked.", "Vertical affinities and the other thresholds have no check of their own."], "check_of_the_search": "120 of these molecules, of up to 25 atoms, were drawn at random and calculated again from other starts, with twice the search. Of 63 main-group ones, 59 kept their ionisation energies and adiabatic affinity within 0.05 eV (about 0.5% of an ionisation energy), and in 1 a value changed by over 0.2 eV or only one search found the ion. Of 57 with a transition metal, 54 kept their ionisation energies and adiabatic affinity within 0.05 eV (about 0.5% of an ionisation energy), and in none a value changed by over 0.2 eV or only one search found the ion.", "check_in_a_second_code": "Psi4 1.11 repeated ωB97M-V's single points for 56 small molecules drawn at random, from its own first guess and with no search for the electronic state. Of 99 adiabatic ionisation energies and affinities, 88 agree within 0.02 eV (about 0.2% of an ionisation energy, or 1% of an affinity), and 9 differ by over 0.1 eV. In 8 of those Psi4's total energies are the higher, as they would be if it stopped in a higher state. The median difference is 0.3 meV. ", "doubts": ["Some of these results are doubtful; see the notes after them."], "ionisation": {"vertical_ionisation_energy": {"eV": {"ωB97M-V": 9.75, "PBE0-D3(BJ)": 9.5, "r²SCAN-D4": 9.3, "B2GP-PLYP-D3(BJ)": 9.76}, "agreement": "They agree on its sign, and span 0.46 eV (5% of ωB97M-V's).", "of_which_eV": {"spin–orbit": 0.0}}, "adiabatic_ionisation_energy": {"eV": {"ωB97M-V": 8.55, "PBE0-D3(BJ)": 8.37, "r²SCAN-D4": 8.25, "B2GP-PLYP-D3(BJ)": 8.55}, "agreement": "They agree on its sign, and span 0.30 eV (4% of ωB97M-V's).", "of_which_eV": {"zero-point": -0.05, "spin–orbit": 0.02}}, "the_ion's_relaxation_from_the_neutral's_structure_in_ωB97M-V_eV": -1.17, "the_orbital_that_is_emptied_in_ωB97M-V": {"percent_on": {"N 2p": 53, "Cl 3p": 21, "H 1s": 13, "Ta 5d": 7, "C 2p": 5}, "rms_radius_Å": 2.0, "without_that_electron_it_is_a": "doublet"}}, "attachment": {"vertical_electron_affinity": {"eV": {"ωB97M-V": 1.84, "PBE0-D3(BJ)": 1.65, "r²SCAN-D4": 1.49, "B2GP-PLYP-D3(BJ)": 1.56}, "agreement": "They agree on its sign, and span 0.35 eV (19% of ωB97M-V's).", "of_which_eV": {"spin–orbit": 0.1}}, "adiabatic_electron_affinity": {"eV": {"ωB97M-V": 2.13, "PBE0-D3(BJ)": 1.93, "r²SCAN-D4": 1.8, "B2GP-PLYP-D3(BJ)": 1.87}, "agreement": "They agree on its sign, and span 0.33 eV (15% of ωB97M-V's).", "of_which_eV": {"zero-point": 0.04, "spin–orbit": 0.05}}, "anion's_vertical_detachment_energy": {"eV": {"ωB97M-V": 2.51, "PBE0-D3(BJ)": 2.31, "r²SCAN-D4": 2.14, "B2GP-PLYP-D3(BJ)": 2.2}, "agreement": "They agree on its sign, and span 0.37 eV (15% of ωB97M-V's).", "of_which_eV": {"spin–orbit": 0.07}}, "the_ion's_relaxation_from_the_neutral's_structure_in_ωB97M-V_eV": -0.31, "the_extra_electron's_orbital_in_the_relaxed_anion_in_ωB97M-V": {"percent_on": {"Ta 5d": 74, "Cl 3p": 17, "beyond the free atoms' filled and partly filled shells": 7}, "rms_radius_Å": 1.7, "without_that_electron_it_is_a": "singlet"}}, "breaking": {"a_threshold_is": "The least energy that an electron has to bring, for two parts at rest in their lowest forms. An ion can appear later than that, since no barrier or rate of breaking is calculated, and attachment happens only at the molecule's resonances, which aren't calculated either. A negative threshold means that the step gives out energy. To break a bond into neutrals or an ion pair, an electron usually has to excite the molecule first, which can take several eV more than the energy given. Only the breaks that are listed were calculated, and another, such as one within a ligand or the loss of H2 or HX, may need less.", "breaks": [{"parts": [{"species": "TaCl3(NMe2)", "name": "trichloro(dimethylamido)tantalum", "spins": {"TaCl3(NMe2)": "doublet", "TaCl3(NMe2)⁺": "singlet", "TaCl3(NMe2)⁻": "singlet"}, "in_ωB97M-V_eV": {"adiabatic ionisation energy": 6.5, "adiabatic electron affinity": 1.14}}, {"species": "Cl", "name": "chlorine atom", "spins": {"Cl": "doublet", "Cl⁺": "triplet", "Cl⁻": "singlet"}, "in_ωB97M-V_eV": {"adiabatic ionisation energy": 12.99, "adiabatic electron affinity": 3.59}}], "thresholds": [{"bond dissociation energy at 0 K": "TaCl4(NMe2) → TaCl3(NMe2) + Cl", "eV": {"ωB97M-V": 3.71, "PBE0-D3(BJ)": 3.77, "r²SCAN-D4": 3.9, "B2GP-PLYP-D3(BJ)": 3.9}, "agreement": "They agree on its sign, and span 0.19 eV (5% of ωB97M-V's).", "of_which_eV": {"zero-point": -0.06, "spin–orbit": -0.06}}, {"dissociative ionisation": "e⁻ + TaCl4(NMe2) → TaCl3(NMe2)⁺ + Cl + 2 e⁻", "eV": {"ωB97M-V": 10.22, "PBE0-D3(BJ)": 10.17, "r²SCAN-D4": 10.2, "B2GP-PLYP-D3(BJ)": 10.17}, "agreement": "They agree on its sign, and span 0.05 eV (0% of ωB97M-V's).", "of_which_eV": {"zero-point": -0.03, "spin–orbit": -0.05}, "dissociation_energy_of_TaCl4(NMe2)⁺_into_these_in_ωB97M-V_eV": 1.66}, {"dissociative ionisation": "e⁻ + TaCl4(NMe2) → TaCl3(NMe2) + Cl⁺ + 2 e⁻", "eV": {"ωB97M-V": 16.7, "PBE0-D3(BJ)": 16.75, "r²SCAN-D4": 16.93, "B2GP-PLYP-D3(BJ)": 16.78}, "agreement": "They agree on its sign, and span 0.23 eV (1% of ωB97M-V's).", "of_which_eV": {"zero-point": -0.06, "spin–orbit": -0.03}, "dissociation_energy_of_TaCl4(NMe2)⁺_into_these_in_ωB97M-V_eV": 8.15}, {"dissociative attachment": "e⁻ + TaCl4(NMe2) → TaCl3(NMe2)⁻ + Cl", "eV": {"ωB97M-V": 2.58, "PBE0-D3(BJ)": 2.78, "r²SCAN-D4": 2.9, "B2GP-PLYP-D3(BJ)": 2.9}, "agreement": "They agree on its sign, and span 0.32 eV (12% of ωB97M-V's).", "of_which_eV": {"zero-point": -0.1, "spin–orbit": -0.11}, "dissociation_energy_of_TaCl4(NMe2)⁻_into_these_in_ωB97M-V_eV": 4.71}, {"dissociative attachment": "e⁻ + TaCl4(NMe2) → TaCl3(NMe2) + Cl⁻", "eV": {"ωB97M-V": 0.13, "PBE0-D3(BJ)": 0.25, "r²SCAN-D4": 0.33, "B2GP-PLYP-D3(BJ)": 0.39}, "agreement": "They agree on its sign, and span 0.26 eV (200% of ωB97M-V's).", "of_which_eV": {"zero-point": -0.06, "spin–orbit": -0.02}, "dissociation_energy_of_TaCl4(NMe2)⁻_into_these_in_ωB97M-V_eV": 2.26}, {"ion pair": "e⁻ + TaCl4(NMe2) → TaCl3(NMe2)⁺ + Cl⁻ + e⁻", "eV": {"ωB97M-V": 6.63, "PBE0-D3(BJ)": 6.65, "r²SCAN-D4": 6.63, "B2GP-PLYP-D3(BJ)": 6.67}, "agreement": "They agree on its sign, and span 0.04 eV (1% of ωB97M-V's).", "of_which_eV": {"zero-point": -0.03, "spin–orbit": -0.01}}]}, {"parts": [{"species": "TaCl4", "name": "tantalum tetrachloride", "spins": {"TaCl4": "doublet", "TaCl4⁺": "singlet", "TaCl4⁻": "triplet"}, "in_ωB97M-V_eV": {"adiabatic ionisation energy": 7.26, "adiabatic electron affinity": 1.92}}, {"species": "NMe2", "name": "dimethylaminyl radical", "spins": {"NMe2": "doublet", "NMe2⁺": "singlet", "NMe2⁻": "singlet"}, "in_ωB97M-V_eV": {"adiabatic ionisation energy, to NMe2⁺ (rearranged)": 5.76, "adiabatic electron affinity": 0.47}, "notes": ["NMe2⁺ has 1 stretched or broken C–H bond (1.97 Å) and 1 new N–H contact at a bonding distance (1.02 Å).", "In the search's def2-SVP, the lowest form with the neutral's bonds is a triplet 3.2 eV higher, which may not be a minimum."]}], "thresholds": [{"bond dissociation energy at 0 K": "TaCl4(NMe2) → TaCl4 + NMe2", "eV": {"ωB97M-V": 3.14, "PBE0-D3(BJ)": 3.16, "r²SCAN-D4": 3.14, "B2GP-PLYP-D3(BJ)": 3.46}, "agreement": "They agree on its sign, and span 0.32 eV (10% of ωB97M-V's).", "of_which_eV": {"zero-point": -0.15, "spin–orbit": 0.01}}, {"dissociative ionisation": "e⁻ + TaCl4(NMe2) → TaCl4⁺ + NMe2 + 2 e⁻", "eV": {"ωB97M-V": 10.4, "PBE0-D3(BJ)": 10.29, "r²SCAN-D4": 10.16, "B2GP-PLYP-D3(BJ)": 10.49}, "agreement": "They agree on its sign, and span 0.33 eV (3% of ωB97M-V's).", "of_which_eV": {"zero-point": -0.12, "spin–orbit": 0.02}, "dissociation_energy_of_TaCl4(NMe2)⁺_into_these_in_ωB97M-V_eV": 1.85}, {"dissociative ionisation": "e⁻ + TaCl4(NMe2) → TaCl4 + NMe2⁺ (rearranged) + 2 e⁻", "eV": {"ωB97M-V": 8.9, "PBE0-D3(BJ)": 9.05, "r²SCAN-D4": 9.13, "B2GP-PLYP-D3(BJ)": 9.19}, "agreement": "They agree on its sign, and span 0.29 eV (3% of ωB97M-V's).", "of_which_eV": {"zero-point": 0.0, "spin–orbit": 0.01}, "dissociation_energy_of_TaCl4(NMe2)⁺_into_these_in_ωB97M-V_eV": 0.35}, {"dissociative attachment": "e⁻ + TaCl4(NMe2) → TaCl4⁻ + NMe2", "eV": {"ωB97M-V": 1.22, "PBE0-D3(BJ)": 1.37, "r²SCAN-D4": 1.44, "B2GP-PLYP-D3(BJ)": 1.72}, "agreement": "They agree on its sign, and span 0.50 eV (41% of ωB97M-V's).", "of_which_eV": {"zero-point": -0.18, "spin–orbit": -0.02}, "dissociation_energy_of_TaCl4(NMe2)⁻_into_these_in_ωB97M-V_eV": 3.35}, {"dissociative attachment": "e⁻ + TaCl4(NMe2) → TaCl4 + NMe2⁻", "eV": {"ωB97M-V": 2.68, "PBE0-D3(BJ)": 2.76, "r²SCAN-D4": 2.74, "B2GP-PLYP-D3(BJ)": 3.0}, "agreement": "They agree on its sign, and span 0.32 eV (12% of ωB97M-V's).", "of_which_eV": {"zero-point": -0.22, "spin–orbit": 0.01}, "dissociation_energy_of_TaCl4(NMe2)⁻_into_these_in_ωB97M-V_eV": 4.81}, {"ion pair": "e⁻ + TaCl4(NMe2) → TaCl4⁻ + NMe2⁺ (rearranged) + e⁻", "eV": {"ωB97M-V": 6.98, "PBE0-D3(BJ)": 7.26, "r²SCAN-D4": 7.43, "B2GP-PLYP-D3(BJ)": 7.45}, "agreement": "They agree on its sign, and span 0.47 eV (7% of ωB97M-V's).", "of_which_eV": {"zero-point": -0.03, "spin–orbit": -0.02}}]}], "notes": ["In ωB97M-V the lowest dissociative ionisation here is e⁻ + TaCl4(NMe2) → TaCl4 + NMe2⁺ (rearranged) + 2 e⁻, at 8.90 eV. It's the lowest in the other methods too.", "Of the thresholds given, the lowest whose ion keeps its own bonds is e⁻ + TaCl4(NMe2) → TaCl3(NMe2)⁺ + Cl + 2 e⁻, at 10.22 eV.", "In ωB97M-V the lowest dissociative attachment here is e⁻ + TaCl4(NMe2) → TaCl3(NMe2) + Cl⁻, at 0.13 eV. It's the lowest in the other methods too."]}, "structures": [{"species": "TaCl4(NMe2)", "spin": "singlet", "in_ωB97X-D3(BJ)": {"parts": [{"part": "Ta", "count": 1, "Hirshfeld_charge_e": 0.63}, {"part": "Cl", "count": 2, "distances_Å": {"Ta–Cl": 2.31}, "Hirshfeld_charge_e": -0.16}, {"part": "Cl", "count": 2, "distances_Å": {"Ta–Cl": 2.338}, "Hirshfeld_charge_e": -0.2}, {"part": "NMe2", "count": 1, "distances_Å": {"Ta–N": 1.9}, "Hirshfeld_charge_e": 0.09}], "angles_degrees": {"Cl–Ta–Cl": [87, 88, 139, 167], "Cl–Ta–N": [96, 110]}, "zero_point_energy_eV": 2.399, "atoms_Å": "Ta 0.000 0.000 0.000; Cl -0.349 1.553 1.673; Cl -1.164 -1.645 -1.128; Cl 0.430 -1.560 1.688; Cl -0.911 1.530 -1.515; C 2.926 0.318 0.244; N 1.785 0.104 -0.642; C 2.117 -0.038 -2.057; H 2.589 0.501 1.272; H 3.505 1.191 -0.098; H 3.572 -0.576 0.244; H 2.547 0.903 -2.438; H 1.219 -0.271 -2.644; H 2.845 -0.855 -2.189"}}, {"species": "TaCl4(NMe2)⁺", "spin": "doublet", "⟨S²⟩_in_ωB97M-V": 0.76, "starts_relaxed": {"by the learned potential": 22, "by DFT": 3}, "in_ωB97X-D3(BJ)": {"parts": [{"part": "Ta", "count": 1, "Hirshfeld_charge_e": 0.67, "Hirshfeld_spin": -0.01}, {"part": "Cl", "count": 2, "distances_Å": {"Ta–Cl": 2.222}, "Hirshfeld_charge_e": 0.0, "Hirshfeld_spin": 0.0}, {"part": "Cl", "count": 2, "distances_Å": {"Ta–Cl": 2.29}, "Hirshfeld_charge_e": -0.07, "Hirshfeld_spin": 0.06}, {"part": "NMe2", "count": 1, "distances_Å": {"Ta–N": 2.136}, "Hirshfeld_charge_e": 0.46, "Hirshfeld_spin": 0.9}], "angles_degrees": {"Cl–Ta–Cl": [97, 111, 155], "Cl–Ta–N": [77, 124, 125]}, "zero_point_energy_eV": 2.354, "atoms_Å": "Ta 0.000 0.000 0.000; Cl -0.656 0.741 1.990; Cl -1.700 -0.883 -1.127; Cl 0.922 -1.967 0.724; Cl 0.023 2.029 -1.061; C 3.053 0.704 0.056; N 2.000 0.123 -0.741; C 2.335 -0.373 -2.053; H 2.659 1.091 1.007; H 3.533 1.523 -0.506; H 3.815 -0.068 0.264; H 2.710 0.461 -2.672; H 1.457 -0.821 -2.541; H 3.135 -1.128 -1.967"}}, {"species": "TaCl4(NMe2)⁻", "spin": "doublet", "⟨S²⟩_in_ωB97M-V": 0.75, "starts_relaxed": {"by the learned potential": 22, "by DFT": 2}, "in_ωB97X-D3(BJ)": {"parts": [{"part": "Ta", "count": 1, "Hirshfeld_charge_e": 0.47, "Hirshfeld_spin": 0.79}, {"part": "Cl", "count": 2, "distances_Å": {"Ta–Cl": 2.372}, "Hirshfeld_charge_e": -0.29, "Hirshfeld_spin": 0.02}, {"part": "Cl", "count": 2, "distances_Å": {"Ta–Cl": 2.432}, "Hirshfeld_charge_e": -0.33, "Hirshfeld_spin": 0.06}, {"part": "NMe2", "count": 1, "distances_Å": {"Ta–N": 1.962}, "Hirshfeld_charge_e": -0.23, "Hirshfeld_spin": 0.07}], "angles_degrees": {"Cl–Ta–Cl": [88, 89, 143, 171], "Cl–Ta–N": [94, 109]}, "zero_point_energy_eV": 2.364, "atoms_Å": "Ta 0.000 0.000 0.000; Cl -1.241 1.868 -0.773; Cl -0.173 -1.956 1.332; Cl 0.509 1.281 2.004; Cl -0.850 -1.308 -1.866; C 3.024 0.260 0.084; N 1.821 0.116 -0.722; C 2.156 0.068 -2.137; H 2.779 0.259 1.152; H 3.550 1.207 -0.148; H 3.725 -0.574 -0.119; H 2.718 0.977 -2.430; H 1.250 0.004 -2.751; H 2.792 -0.810 -2.368"}}], "notes_on_the_results": {"doubts": ["The triplet of TaCl3(NMe2)⁻ lies too close to its singlet to be sure of its spin.", "In ωB97M-V, TaCl3(NMe2)⁻ is a mixture of spins (⟨S²⟩ is 0.30, against 0.00 for a pure singlet), and no energy is corrected for that.", "The singlet of TaCl4⁻ lies too close to its triplet to be sure of its spin."]}, "run_times": ["ωB97X-D3(BJ) relaxations of a neutral species, with its vibrations, and its single points in four functionals and with spin–orbit coupling, and its ions at that structure, its Hartree–Fock orbitals and its dipole in small fields, in PySCF, 3 runs (5 to 14 atoms): 790 to 1,805 s each on 8 vCPUs (AMD EPYC).", "search over the ions' shapes, conformers and spins, with the learned potential OrbMol-v2, 4 runs (5 to 14 atoms): 27 to 78 s each on 4 vCPUs (AMD EPYC).", "ωB97X-D3(BJ) relaxations of a cation, with its vibrations, and its single points in four functionals and with spin–orbit coupling, in PySCF, 3 runs (5 to 14 atoms): 286 to 1,966 s each on 8 vCPUs (AMD EPYC, Intel Xeon).", "ωB97X-D3(BJ) relaxations of an anion, with its vibrations, and its single points in four functionals and with spin–orbit coupling, in PySCF, 3 runs (5 to 14 atoms): 1,325 to 2,449 s each on 8 vCPUs (AMD EPYC, Intel Xeon).", "ωB97X-D3(BJ) relaxations of a neutral species, with its vibrations, and its single points in four functionals and with spin–orbit coupling, and its ions at that structure, its Hartree–Fock orbitals and its dipole in small fields, in PySCF, 2 runs (1 to 9 atoms): 20 to 333 s each on 4 vCPUs (AMD EPYC).", "ωB97X-D3(BJ) relaxations of a cation, with its vibrations, and its single points in four functionals and with spin–orbit coupling, in PySCF, 2 runs (1 to 9 atoms): 14 to 185 s each on 4 vCPUs (AMD EPYC, Intel Xeon).", "ωB97X-D3(BJ) relaxations of an anion, with its vibrations, and its single points in four functionals and with spin–orbit coupling, in PySCF, 2 runs (1 to 9 atoms): 13 to 236 s each on 4 vCPUs (AMD EPYC)."]}